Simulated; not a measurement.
{"formula": "In2Sn3F8", "space_group": "C2/c", "property": "refractive index and optical absorption", "method": {"name": "r²SCAN+rVV10 by independent particles, moved to HSE06's gap, without excitons, local fields, phonons or spin–orbit coupling", "program": "dft", "known_error": "In our tests on 54 crystals with direct gaps over 1.2 eV, it missed the refractive index measured below the gap by 3% on average, while Abbe numbers were about a quarter too high, and absorption near the edge was often only half the measured."}, "notes": ["The onsets share the error of HSE06's gap. In our tests on 31 oxides and halides of Zn, Cd, Ga, In, Ge, Sn or Sb, HSE06's gap was nearly always narrower than the measured one, by 0.55 eV on average.", "Coordinates of k are in the reciprocal axes of the conventional cell.", "The remaining notes are on the crystal's structure and ground state.", "The gap of a halide in r²SCAN+rVV10 is typically 25 to 35% too narrow, by our tests."], "caution": "The crystal's structure or ground state is in some doubt; see the notes after the results.", "structure": {"cell": {"a": 12.063, "b": 7.823, "c": 12.432, "beta": 103.98}, "sites": [["In", "8f", 0.2716, 0.1696, 0.3565], ["Sn", "4e", 0, 0.9228, 0.25], ["Sn", "8f", 0.1179, 0.2128, 0.0393], ["F", "8f", 0.0862, 0.0983, 0.3657], ["F", "8f", 0.1359, 0.0365, 0.1777], ["F", "8f", 0.2014, 0.3572, 0.1729], ["F", "8f", 0.227, 0.4027, 0.9614]], "relaxed_in": "r²SCAN+rVV10", "starting_structure": "a calculated one from the Alexandria database"}, "values": {"refractive_index_at_long_wavelengths": 1.86, "electronic_permittivity": 3.45, "refractive_index_at_589_nm": 1.95, "refractive_index_at_589_nm_by_polarisation": {"along b": 1.86, "at 26° from a": 1.92, "at 12° from c": 2.05}, "birefringence_at_long_wavelengths": 0.14, "birefringence_at_589_nm": 0.196, "abbe_number": 12, "onset_of_direct_absorption_at_1_per_μm_eV": 3.54, "onset_above_band_gap_eV": 0.12, "onset_of_direct_absorption_at_10_per_μm_eV": 3.95, "direct_absorption_at_589_nm_per_μm": 0, "efficiency_of_an_ideal_solar_cell_0.5_μm_thick_by_direct_absorption_percent": 1.0}, "ground_state": {"method": "r²SCAN+rVV10", "program": "dft", "energy_above_hull_meV_per_atom": 110, "magnetic_order": "none"}, "notes_on_the_results": {"notes": ["Every transition is moved up by 0.54 eV, which makes the least direct gap 3.54 eV, as in HSE06. The band gap in HSE06 is 3.43 eV, and without phonons nothing is absorbed between the two.", "The transition across r²SCAN+rVV10's least direct gap, at a point near k = (0.75, 0, 0.09), is allowed: its Kane energy 2|p|²/m is 1.11 eV, as a mean over polarisations.", "Some polarisation reaches 1 per μm at 3.54 eV, and at 3.80 eV all of them do, a spread of 0.25 eV. The first polarisation lies at 28° from c and the last at 45° from a, 88° apart.", "Up to 11 eV, the mean ε₂, smoothed by 0.1 eV, has a peak of 5.0 at 5.5 eV.", "The remaining notes are on the crystal's structure and ground state.", "The crystal's relaxation moved far from the starting structure.", "The crystal's strongest bonds, judged by their lengths, formed chains before its relaxation, and now form a three-dimensional network.", "Started from a learned potential's guess instead, DFT relaxes the crystal into another form, with space group C2/c and 19.93 Å³ per atom, which is 18 meV per atom lower, and which the energy above the hull doesn't count."]}, "run_times": {"this_property": ["HSE06 single point with band energies (26 atoms, 18 k-points, bands at 7 k-points): 38 s on 32 vCPUs (AMD EPYC).", "r²SCAN+rVV10 single point with independent-particle optics (26 atoms, 36 k-points, 231 bands, k·p interpolation between the k-points): 36 s on 16 vCPUs (AMD EPYC).", "r²SCAN+rVV10 single point with independent-particle optics (26 atoms, 36 k-points, 1 k-point for the optics, 49 empty bands): 25 s on 16 vCPUs (AMD EPYC).", "Together these used 37 vCPU-minutes."]}}